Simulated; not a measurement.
{"formula": "TlAgBaI4", "space_group": "P2_1/m", "property": "relaxed structure and formation energy", "method": {"name": "r²SCAN+rVV10", "program": "our DFT code"}, "notes": ["A learned potential took the relaxation's first steps, and DFT finished it. No distortion of lower symmetry was looked for, except any that an order of spins or orbitals brings, so the crystal may be unstable against one.", "The values with spin–orbit coupling rest on a further run, with no atom moved. All the others leave it out. In our tests on six compounds, our DFT code and VASP differed by 0.01 eV per atom on average in the coupling's effect on the formation energy.", "The hull is built from a list of measured and predicted phases of these elements, in the same method. Most of those were relaxed by a learned potential and then loosely by DFT, which in a few left the potential's cell as it was.", "In our tests the cohesive energies of 22 transition metals missed by 0.4 eV per atom on average, and a compound carries its elements' errors in proportion.", "Without spin–orbit coupling, which lowers free atoms of Tl, Pb, Bi and Po, the cohesive energy is too high.", "A label such as I1 counts that element's sites, in the structure's order.", "Our list of phases has no other structure of this formula, so none was compared.", "r²SCAN+rVV10 puts Cu's and Ag's filled d levels too high, so such a compound's gap is typically 1 to 2 eV too narrow, and can close.", "With spin–orbit coupling a gap in r²SCAN+rVV10 is usually too narrow, so it needn't be nearer the real one than the gap without."], "values": {"formation_energy_eV_per_atom": -1.148, "energy_above_hull_meV_per_atom": 43, "cohesive_energy_eV_per_atom": 3.08, "band_gap_eV": 3.1, "gap_is_direct": false, "least_direct_gap_eV": 3.12, "density_g_per_cm3": 5.71, "volume_Å3_per_atom": 39.77, "magnetic_order": "none", "formation_energy_with_spin_orbit_eV_per_atom": -1.111, "band_gap_with_spin_orbit_eV": 2.68, "least_direct_gap_with_spin_orbit_eV": 2.73, "dimensions_of_bonding": 3, "is_polar": false, "nearest_neighbours_Å": {"Ag–I": 2.76, "Ba–I": 3.43, "Tl–I": 3.43}, "neighbours": {"Tl": "6 I at 3.43 to 3.62 Å [TlI₆ trigonal prism; 2 more I at 4.25 Å]", "Ag": "4 I (1 at 2.76, 1 at 2.81 and 2 at 2.84 Å) [AgI₄ tetrahedron, angles 94 to 120°]", "Ba": "8 I (6 at 3.43 to 3.53 and 2 at 4.23 Å) and 1 Ag at 3.83 Å [1 more I at 4.99 Å]", "I1": "1 Ag at 2.81 Å, 3 Ba (1 at 3.44 and 2 at 4.23 Å) and 1 Tl at 3.45 Å", "I2": "1 Ag at 2.76 Å, 1 Ba at 3.43 Å and 1 Tl at 3.43 Å", "I3": "1 Ag at 2.84 Å, 2 Ba at 3.49 and 3.53 Å and 2 Tl at 3.53 and 3.62 Å"}, "lowest_mixture_of_other_formulas": [{"formula": "TlAgI2", "space_group": "I4/mcm", "share_of_atoms": 0.571, "formation_energy_eV_per_atom": -0.512, "structure_is_from": "the Materials Project"}, {"formula": "BaI2", "space_group": "Pnma", "share_of_atoms": 0.429, "formation_energy_eV_per_atom": -2.096, "structure_is_from": "the Materials Project"}], "energy_above_that_mixture_meV_per_atom": 43}, "structure": {"cell": {"a": 7.791, "b": 7.953, "c": 9.453, "beta": 108.06}, "sites": [["Tl", "2e", 0.2249, 0.25, 0.052], ["Ag", "2e", 0.7564, 0.25, 0.6926], ["Ba", "2e", 0.2397, 0.25, 0.5621], ["I", "2e", 0.5661, 0.25, 0.387], ["I", "2e", 0.5718, 0.25, 0.8996], ["I", "4f", 0.0177, 0.5113, 0.7449]], "relaxed_in": "r²SCAN+rVV10", "before_relaxation": {"source": "a calculated one from the Alexandria database", "space_group": "P2_1/m", "cell": {"a": 7.954, "b": 8.268, "c": 9.643, "beta": 107.46}, "sites": [["Tl", "2e", 0.2342, 0.25, 0.0529], ["Ag", "2e", 0.7591, 0.25, 0.6884], ["Ba", "2e", 0.2316, 0.25, 0.5593], ["I", "2e", 0.5573, 0.25, 0.3896], ["I", "2e", 0.5613, 0.25, 0.8862], ["I", "4f", 0.0114, 0.5091, 0.7408]]}}, "notes_on_the_results": {"notes": ["Through its 6 I, Tl shares faces with 2 Ba, edges with 2 Tl and 1 Ag, and corners with 4 Ag and 6 Ba. Through its 4 I, Ag shares edges with 1 Tl and 4 Ba, and corners with 4 Tl. Through its 8 I, Ba shares faces with 2 Tl, edges with 4 Ag and 4 Ba, and corners with 6 Tl and 2 Ba.", "The formation energy is relative to hcp Tl, fcc Ag, bcc Ba and solid I₂.", "No moments survive from a start with parallel spins.", "The band gap is indirect, from Γ to a point near k = (0.28, 0, −0.05). At their nearest, the two edges' k-points lie 0.23 Å⁻¹ apart. The least direct gap lies at a point near k = (0.24, 0, −0.04). Here k is in the reciprocal axes of the conventional cell."], "on_the_method": {"known_error": "On compounds with a large volume per atom in our tests, it missed measured formation enthalpies by 0.06 eV per atom and volumes by 1.7% on average. Its competing phases and elements may have used any of our builds. Put on one zero, their energies agreed within 0.13 meV per atom in nine of ten, but about one magnetic run in fifty ended in another state."}}, "run_times": {"relaxation_and_ground_state": ["The learned potential PET-MAD, first guess at the structure, which DFT may not use (14 atoms): 17 s on 4 vCPUs (AMD EPYC).", "Our DFT code, r²SCAN+rVV10 single point (14 atoms, 3×3×3 k-mesh, spin-polarised): 15 s on 16 vCPUs (Intel Xeon).", "Our DFT code, r²SCAN+rVV10 single point (14 atoms, 18 k-points): 21 s on 4 vCPUs (Intel Xeon).", "Our DFT code, r²SCAN+rVV10 relaxation, 2 runs (14 atoms): 17 s (72 k-points, 2 steps) and 55 s (3×3×3 k-mesh, 8 steps) on 16 vCPUs.", "Our DFT code, r²SCAN+rVV10 single point with band energies, 2 runs (14 atoms, 3×3×3 k-mesh): 16 s (bands at 16 k-points) and 30 s (bands at 56 k-points) on 16 vCPUs (Intel Xeon).", "Our DFT code, r²SCAN+rVV10+SOC single point with band energies, 2 runs (14 atoms, 18 k-points): 23 s (bands at 13 k-points) and 27 s (with a search for the band edges over many further k-points) on 16 vCPUs (Intel Xeon).", "Together these used 51 vCPU-minutes."]}}